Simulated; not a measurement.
{"formula": "ScRhAuZn", "space_group": "F-43m", "property": "orbital make-up of the electronic states", "method": {"name": "r²SCAN, with Löwdin's projections of the states", "program": "our DFT code", "known_error": "In our tests on 61 crystals, our DFT code and VASP agreed within 0.05 eV on a centre and 1 point on a share nine times in ten, but another choice of orbitals often changes a share by 10 to 60% of itself, and typically moves a centre by 0.1 eV, or by 0.3 for an early metal's d and 0.7 for a metal's p."}, "notes": ["Our DFT code projects the states on free atoms' orbitals, made orthogonal by Löwdin's method, and our own script averages over energy, so counts and shares are approximate.", "A shell's centre is the mean energy of the middle 80% of its filled states, over all its element's atoms, and its marks are the means around their 10% and 90% points. Its count includes its share of the bonds, so a formally empty shell has one too.", "In our tests against measurement (in arXiv:1505.05245 and arXiv:2007.11150), r²SCAN put the d states of Zn and Cd 1.6 to 3.2 eV too high.", "Energies are from the Fermi level, and states are counted down to −12 eV, or −17 for Sc 3d and Zn 3d. A shell may have gaps between its marks, so its centre is a mean and needn't be a level. Weight in a distant band can pull a mark far out, and the centre too.", "Densities of states are of both spins, and are converged to about 5%, except beside narrow peaks and in dips. Those at the Fermi level are averaged over about 0.1 eV, so beside a steep edge they take in its tail.", "The rest of the states lies in shells that aren't named, such as most elements' outer s, or in no orbital, as between the atoms. Most metals' empty p shells aren't projected on, so their neighbours' counts and shares take in part of that weight.", "The d shell of Sc is wide enough to take in part of the neighbours' states, so its weight in the filled states and at the Fermi level can be too high.", "These states are calculated without spin–orbit coupling, which would split Au 5d."], "structure": {"cell": {"a": 6.351}, "sites": [["Sc", "4a", 0, 0, 0], ["Rh", "4c", 0.25, 0.25, 0.25], ["Au", "4d", 0.75, 0.75, 0.75], ["Zn", "4b", 0.5, 0.5, 0.5]], "relaxed_in": "r²SCAN", "starting_structure": "a calculated one from the Alexandria database"}, "values": {"filled_shells": {"Sc 3d": {"electrons_per_atom": 1.9, "centre_eV": -2.85, "lower_mark_eV": -6.2, "upper_mark_eV": -0.4}, "Rh 4d": {"electrons_per_atom": 8.6, "centre_eV": -2.26, "lower_mark_eV": -4.1, "upper_mark_eV": -1.2}, "Au 5d": {"electrons_per_atom": 9.6, "centre_eV": -5.45, "lower_mark_eV": -6.6, "upper_mark_eV": -4.1}, "Zn 3d": {"electrons_per_atom": 10.0, "centre_eV": -7.43, "lower_mark_eV": -7.6, "upper_mark_eV": -6.6}}, "states_at_the_fermi_level_per_eV_per_atom": 0.55, "mean_states_per_eV_per_atom_in_ranges_from_the_fermi_level": {"−1.5 to 0 eV": 0.45, "−0.3 to 0 eV": 0.67, "0 to 0.3 eV": 0.51, "0 to 1.5 eV": 0.52}, "shares_at_the_fermi_level_percent": {"Rh 4d": 32, "Sc 3d": 27, "Au 5d": 5, "the rest": 36}, "states_at_the_fermi_level_per_eV_per_atom_of_its_element": {"Sc 3d": 0.59, "Rh 4d": 0.7, "Au 5d": 0.12, "Zn 3d": 0.007}}, "ground_state": {"method": "r²SCAN", "program": "our DFT code", "energy_above_hull_meV_per_atom": 116, "magnetic_order": "none"}, "notes_on_the_results": {"notes": ["Within 1.5 eV of the Fermi level the density of states, per eV and atom and averaged over about 0.1 eV, is highest (0.78) at the lower end of that range. Within 1.5 eV of the Fermi level it is lowest (0.18) at −0.60 eV."]}, "run_times": {"this_property": ["Our DFT code, r²SCAN single point with density of states (4 atoms, 10×10×10 k-mesh, 18×18×18 k-mesh for the density of states): 30 s on 4 vCPUs (Intel Xeon)."]}}